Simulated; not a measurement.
{"material": "amorphous Sb₃₃Ge₃₂S₃₅", "nominal_atomic_percent": {"Ge": 32.0, "S": 35.0, "Sb": 33.0}, "how_its_cells_were_made": "A learned potential (a NEP) cooled 6 melts of about 100 atoms (starting temperature 1200 K) at 0.7 K/ps, under 0.3 GPa, and another, PET-MAD, annealed them. VASP, in r²SCAN+rVV10 without spin, then relaxed each glass's atoms and volume at 0 K. The melts were cooled under a load, which was chosen to bring six trial glasses near their measured densities. So fast a quench leaves more disorder than a real glass has, and the composition may really crystallise or unmix.", "cell": "Number 3 of 6. One cell's values scatter about the glass's.", "atoms_in_the_cell": {"Ge": 31, "S": 34, "Sb": 32}, "structure": {"method": "A learned potential's quench, last relaxed in r²SCAN+rVV10 by our DFT code.", "cubic_cell_side_angstrom": 13.799, "positions_angstrom": {"Ge": [[13.55, 4.52, 3.74], [9.57, 2.23, 7.93], [2.51, 0.26, 6.47], [1.24, 3.25, 5.29], [6.25, 5.48, 1.29], [6.11, 1.37, 7.69], [5.16, 0.27, 11.04], [8.82, 13.35, 10.59], [6.95, 6.7, 3.3], [13.28, 11.66, 11.35], [1.93, 11.22, 11.15], [12.04, 4.3, 11.16], [7.91, 8.67, 13.11], [2.71, 6.85, 4.79], [9.58, 7.02, 0.26], [12.79, 11.79, 7.77], [5.81, 12.08, 9.68], [6.35, 13.21, 2.25], [11.43, 6.26, 12.65], [10.38, 7.9, 9.28], [11.15, 4.91, 6.97], [12.66, 1.34, 2.1], [4.94, 7.84, 4.26], [13.24, 3.97, 13.53], [4.87, 6.58, 13.4], [10.56, 2.43, 3.89], [3.74, 11.04, 3.21], [12.73, 1.3, 9.45], [7.57, 5.2, 11.36], [9.08, 3.84, 9.88], [5.58, 12.77, 5.57]], "S": [[10.45, 7.56, 2.26], [9.77, 10.05, 12.99], [13.23, 5.92, 7.02], [2.35, 13.19, 12.23], [13.31, 13.34, 0.99], [7.35, 1.25, 10.73], [0.3, 13.57, 8.17], [11.75, 11.33, 9.73], [6.95, 1.53, 2.36], [6.71, 12.74, 7.51], [4.3, 1.18, 9.11], [12.89, 6.06, 0.57], [0.73, 2.85, 9.75], [9.97, 10.32, 7.0], [3.92, 11.27, 5.45], [9.89, 0.07, 8.65], [5.1, 9.41, 2.59], [9.13, 7.08, 6.37], [4.12, 12.99, 2.17], [10.35, 2.74, 11.37], [4.86, 1.07, 5.56], [7.85, 11.32, 10.43], [7.03, 12.22, 0.34], [1.65, 10.39, 2.86], [11.79, 2.6, 7.58], [1.63, 1.18, 4.51], [10.72, 5.48, 9.36], [10.24, 13.46, 12.34], [12.32, 1.05, 4.29], [7.18, 12.23, 4.09], [0.34, 3.08, 1.89], [12.06, 10.97, 4.03], [11.32, 4.56, 4.01], [10.58, 2.03, 1.64]], "Sb": [[7.46, 1.76, 13.64], [0.61, 9.76, 6.94], [12.48, 8.08, 11.11], [12.76, 9.85, 13.29], [5.44, 8.23, 6.97], [1.58, 7.25, 10.83], [8.38, 4.54, 0.07], [2.06, 2.67, 7.78], [12.55, 7.91, 5.67], [0.53, 11.63, 4.7], [4.08, 4.66, 7.85], [0.05, 0.32, 12.42], [2.71, 7.15, 7.47], [3.67, 4.36, 4.91], [8.22, 9.25, 5.68], [4.72, 2.51, 13.08], [4.65, 8.26, 10.26], [1.83, 4.75, 12.39], [7.97, 7.71, 10.57], [2.7, 5.98, 0.97], [10.87, 12.27, 5.84], [8.45, 2.04, 5.49], [4.28, 3.73, 1.87], [9.52, 12.11, 0.49], [1.92, 9.18, 12.94], [5.02, 9.2, 12.98], [6.83, 4.46, 4.8], [8.48, 8.91, 2.73], [4.91, 4.76, 11.3], [3.61, 10.65, 9.08], [0.47, 7.14, 3.36], [7.13, 5.87, 7.34]]}}, "density": {"method": "The volume that VASP's r²SCAN+rVV10 gave after the learned potential's quench.", "known_error": "It was about 4% under the measured density in 32 chalcogenide glasses and films.", "g_per_cm3": 4.57}, "thermal_conductivity": {"method": "Calculated by the harmonic theory of Allen and Feldman, in r²SCAN+rVV10 without spin, by our plane-wave PAW DFT code. That relaxed the cell's atoms again at its volume, to 0.003 eV/Å, and found its force constants by perturbation theory, at 300 eV and Γ. They were interpolated to 4×4×4 wavevectors. The long-ranged forces of the Born charges are left out in this cell, where the filled and empty levels at that k-point, which may be a defect's, lie within 0.5 eV, and the levels there are smeared by 0.05 eV. A mode's diffusivity sums its couplings to the others by the heat flux, and we gave that sum's delta function a Gaussian's standard deviation of 0.47 meV, which is four spacings of the lower half of the modes. The modes have Bose–Einstein statistics, and the structure is frozen at every temperature. Anharmonicity, the long free paths of sound waves, any electrons' heat and a film's interfaces are left out.", "known_error": "It usually reads low, and it failed its check on changes. For about 35 chalcogenide glasses and films at room temperature, it gave a median of about 0.75 of the measured value, and 0.6 to 1.15 for eight in ten. Most bulk selenides read about 0.7, as did Ge₂Sb₂Te₅, the best-measured film, while one laboratory's films and two Te-rich glasses mostly read high. It followed the changes among bulk Ge–Ga–Se glasses, but among like tellurides it did worse than assuming none. Other temperatures are unchecked, and many such glasses soften or crystallise below 600 K.", "at_300_k_w_per_m_k": 0.168, "along_x_y_and_z_at_300_k_w_per_m_k": [0.172, 0.153, 0.18], "by_temperature_w_per_m_k": {"100 K": 0.149, "150 K": 0.16, "200 K": 0.165, "250 K": 0.167, "300 K": 0.168, "400 K": 0.17, "500 K": 0.17, "600 K": 0.171}}, "run_times": ["r²SCAN+rVV10 relaxation, perturbation theory and Allen–Feldman sums in our DFT code (97 atoms): 625 s on 16 vCPUs (AMD EPYC)."]}